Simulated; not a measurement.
{"formula": "Ge", "space_group": "Fd-3m", "property": "doping limits", "method": {"name": "r²SCAN supercells of the charged native defects, at one k-point, corrected for their size, and set against HSE06's band edges", "program": "VASP 6.6.1, with our DFT code for the band edges and the permittivity, and pydefect 0.10.1 for the correction", "known_error": "Where two crystals' limits differed by 0.75 eV or more, the one with the lower value had reached the higher measured carrier density in 26 of 26 p-type pairs, mostly against three oxides, and 36 of 47 n-type ones, and in wide gaps the limits can be too hopeful by 0.7 eV or more."}, "notes": ["A limit is the Fermi level at which the first of these native defects costs nothing, and says nothing of whether a dopant dissolves or is shallow."], "structure": {"origin_choice": 2, "cell": {"a": 15.249}, "sites": [["Ge", "8a", 0.125, 0.125, 0.125], ["Ge", "32e", 0.2169, 0.2169, 0.2169], ["Ge", "96g", 0.0674, 0.0674, 0.3704]], "relaxed_in": "r²SCAN", "starting_structure": "a calculated one from the Materials Project"}, "values": {"host_band_gap_eV": 1.42, "p_type_limit_above_valence_band_eV": -0.22, "n_type_limit_below_conduction_band_eV": -1.01, "growth_for_these_limits": "that of the element itself"}, "ground_state": {"method": "r²SCAN", "program": "our DFT code", "energy_above_hull_meV_per_atom": 45, "magnetic_order": "none"}, "notes_on_the_results": {"notes": ["The limits are from vacancies of Ge; interstitial Ge. Net charges are in brackets, with any spin. The elements' usual charges are no guide here, so each is taken with its electrons paired at growing charges of both signs, up to one that is too great for it, and beyond 4 only as far as its ions' full charges lead. Unpaired electrons are tried where one of those states has a level for them. A listed state needn't be the defect's stable one anywhere in the gap, and at a high charge may include carriers that the host traps beside it. A defect that rebuilds its bonds in a way that wasn't calculated may cost less, which would make a limit too hopeful. The supercell has 68 atoms, and its images lie 10.8 Å apart. There, at one mean-value k-point, away from Γ, VASP relaxed 54 defect structures with PBEsol, and then, with r²SCAN, each defect's best at each charge that it held. A relaxation stops, often at its first step in the second functional, once it is predicted to gain under 4 meV more in the first or 8 meV in the second, and that gain is counted. One that runs out of steps may have up to 50 meV left. The size correction (after Kumagai and Oba) uses a static permittivity of 11.6.", "Aligned by the mean electrostatic potential, HSE06's valence-band top lies 0.13 eV below r²SCAN's, and its conduction-band bottom 0.21 eV above r²SCAN's, whose gap is 1.07 eV with the supercell's settings.", "p-type limit: −0.22 eV, counted from the valence-band top into the gap, and so inside the band. Only with the Fermi level there would interstitial Ge (2+) cost nothing. By HSE06's edges that is too near the edge to tell whether p-type doping is hindered. This is with a chemical potential, counted from the element at 0 K, of 0.00 eV for Ge.", "In that growth, with the Fermi level at the valence-band top, the formation energies, in the order in which the donors would pin it, are 0.43 eV for interstitial Ge (2+), 3.59 eV for the Ge vacancy (4+), 2.40 eV for the Ge vacancy (2+), 1.69 eV for interstitial Ge (+, spin 1/2) and 2.81 eV for the Ge vacancy (+, spin 1/2). Where a defect costs more at a greater charge, by these energies it never takes that charge with the Fermi level in the gap. Interstitial Ge (2+) has 6 Ge at 2.74 to 2.86 Å.", "n-type limit: −1.01 eV, counted from the conduction-band bottom into the gap, and so inside the band. Only with the Fermi level there would the Ge vacancy (4−) cost nothing. This is in the same growth.", "In that growth, with the Fermi level at the conduction-band bottom, the formation energies, in the order in which the acceptors would pin it, are 4.03 eV for the Ge vacancy (4−), 3.42 eV for the Ge vacancy (3−, spin 1/2), 6.09 eV for interstitial Ge (4−), 3.14 eV for the Ge vacancy (2−, spin 1), 3.59 eV for interstitial Ge (2−, spin 1), 2.78 eV for interstitial Ge (−, spin 3/2) and 3.16 eV for the Ge vacancy (−, spin 1/2). Where a defect costs more at a greater charge, by these energies it never takes that charge with the Fermi level in the gap. Around the Ge vacancy (4−), its 4 nearest Ge (at first 2.45 to 2.48 Å away) move about 0.4 Å inwards.", "The Ge vacancy (3+), interstitial Ge (4+) and interstitial Ge (3+) are left out, since each doesn't hold that charge here, and takes electrons from the valence band or from distant atoms. Interstitial Ge (3−) is left out, since it doesn't hold that charge here, and gives electrons to the conduction band or to distant atoms. Whether a defect holds a charge was tested only in PBEsol or r²SCAN, so a state that is left out might be held with the Fermi level between r²SCAN's band edge and HSE06's. Both limits lie beyond r²SCAN's own band edges, so such a state could pin the Fermi level sooner. A hole or an electron in a wide orbital that is made of a band's own states is taken to move with that band's edge from r²SCAN to HSE06. The formation energies above include that change, which is 0.26 eV for the Ge vacancy (4+), 0.21 eV for interstitial Ge (+, spin 1/2), 0.64 eV for interstitial Ge (2−, spin 1), 1.28 eV for interstitial Ge (4−) and 0.21 eV for interstitial Ge (−, spin 3/2). Far inside a band, a charge state that wasn't calculated can form first. So may one that the defect doesn't hold at the band's edge. Such a limit can therefore be too hopeful, by up to about 1 eV.", "The remaining notes are on the crystal's structure and ground state.", "Another structure of this formula, a measured one (COD 9011999) in space group Fd-3m too but with its atoms arranged differently, lies 44 meV per atom below the crystal.", "At its size, the gap in r²SCAN is typically 20 to 40% too narrow, by our tests, and can be under half the real one."]}, "run_times": {"this_property": ["Our DFT code, r²SCAN single point (34 atoms, 16 k-points): 17 s on 4 vCPUs (AMD EPYC).", "Our DFT code, HSE06 single point with band energies (34 atoms, 16 k-points, bands at 1 k-point): 1.9 min on 32 vCPUs (AMD EPYC).", "Our DFT code, r²SCAN single point with band energies (34 atoms, 3×3×3 k-mesh, bands at 4 k-points): 10 s on 16 vCPUs (AMD EPYC).", "Our DFT code, r²SCAN DFPT Γ-point phonons, permittivity and Born charges with their ground state (34 atoms, 3×3×3 k-mesh, 4×4×4 k-mesh for the density and further k-points of its own for the field's response): 4.8 min on 16 vCPUs (AMD EPYC).", "pydefect, finite-size charge corrections, 70 runs: 2 to 4 s each on 4 vCPUs, summing to 3.2 min.", "Its runs, timed or not, include those on the perfect crystal, and any on an element, but not those behind its hull of competing phases."]}}